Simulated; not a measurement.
{"about": "The threshold displacement energy is the least kinetic energy that one atom of a crystal has to be given for a defect to be left behind. It decides which ions and electrons damage the crystal in plasma etching, ion implantation and electron microscopy, and it depends strongly on the direction of the kick.", "case": "O, bonded to 3 In and 1 Zn, in InGaZnO4 (layered, Ga/Zn-ordered structure), kicked in one direction (about 3° off [0 0 1], 60° from pointing at a bonded neighbour)", "series": ["Displacing O, bonded to 3 In and 1 Zn, in InGaZnO4 (layered, Ga/Zn-ordered structure), as the kick's direction (indexed in axes of about 5.8, 3.3 and 8.6 Å) changes", "Displacing an atom Q, bonded to 3 A and 1 Z, in crystals AXZQ4 of the layered, Ga/Zn-ordered structure, with the kick's direction fixed (about 3° off [0 0 1], 60° from pointing at a bonded neighbour), as the crystal changes"], "method": "Born–Oppenheimer molecular dynamics in r²SCAN, in VASP (plane waves to 400 eV, the PAW files In_d_GW, Ga_d_GW, Zn_GW, O_GW_new, the Γ point alone, no spin, and Gaussian smearing of 0.1 eV), in a cell of 182 atoms at the lattice constants of r²SCAN. One atom of the relaxed crystal is given the kick, and our own velocity Verlet integrator moves the atoms on VASP's forces. Friction on the half of the atoms that lie farthest from the kick stands in for the rest of the crystal. A trajectory ends once every atom is back on a site of its own element, though not necessarily its first one, or once the damage has stopped changing. What is left is then relaxed, and counts as damage if an atom is still out of place and the cell lies over 0.5 eV above the perfect one. The kick is raised in strides of 20%, or more while no atom gets far, and the first stride that leaves damage is halved. Where an atom first went over 1.8 bonds and came back, at under two thirds of the threshold, the kicks 9.5% on either side are tried too. In this direction the damage was watched three times as long as in others, since that of one kick had healed, or seemed to change, after the usual time. This ordered crystal stands in for the films in chips, which are mostly amorphous.", "limits": "The nuclei are classical and start at rest, with no thermal or zero-point motion, which would blur the threshold. The electrons stay in their lowest state without spin, so excited states and doping play no part. The cell as a whole is neutral, though a vacancy and an interstitial in it can take opposite charges. Damage counts as lasting if it's still there at the end, however small the barrier to its healing, so much of it may not survive at room temperature. A stronger kick doesn't always leave more damage, and a narrow window of damage can be missed between the kicks that were tried, or below them.", "tests_of_the_method": "The cell's size, the friction and the rules for ending a trajectory were tested without DFT, on 180 thresholds in eight classical models of Si, diamond, SiC, GaN, CdTe, quartz and MgO, against longer runs in cells of about 4,000 atoms with no friction, and with the damage relaxed in both. Of the thresholds for any damage, 60% were the same and 86% within 20%, but 8% differed by over a factor of 1.5, and those for a vacancy and an interstitial did about as well. In the same models a search in steps of 9.5% found a lower window of damage in a tenth of the cases, a median 30% lower. The PAW files' errors at short range are from two free atoms' energy in r²SCAN, in VASP at 400 eV, less that with all electrons, in PySCF. Of 24 relaxed vacancy–interstitial pairs that were drawn at random (in Al2O3, AlN, GaAs, Ge, MgO, Si3N4, SiC, SiGe, SiO2), and run for 0.5 ps at about 250 K, 24 lasted. ", "lab_check": "In oxides this method missed its check against measurements. It sets r²SCAN's least threshold for a vacancy and an interstitial, over 10 to 16 directions, against one study's least threshold for each atom, as measured by irradiation with electrons: Al in Al2O3, 16.4 against 18 eV (−9%, Radiation Effects 74, 181 (1983)); O in Al2O3, 21.6 against 76 eV (−72%, Radiation Effects 74, 181 (1983)); O in MgO, 19.7 against 49 eV (−60%, J. Chem. Phys. 90, 807 (1989)). Other measurements for O in Al2O3 run from 40 to 90 eV. The median error is 60%, against a pass mark of 25%. Of the 3 pairs whose measured values differ by a factor of 1.5 or more, 3 are in the right order, against a mark of 80%, and the error in their log ratios is 81% of those ratios' size, against a mark of 50%. That is 3 of the 6 atoms that were planned, and the rest were left out for their cost and their little use in chips. Our damage may be among any element and has to last only a picosecond or less, whereas a measurement is put down to one element, and sees only defects that last far longer. The cause of the miss isn't known. These lowest pairs were each run for 0.5 ps at about 280 K and at 890 K. That of O in Al2O3 healed in one of its two runs, but the next lowest, at 23.7 eV, lasted, as did the other two.", "crystal_in_r²SCAN": {"name": "InGaZnO4 (layered, Ga/Zn-ordered structure)", "axes_in_which_directions_are_indexed_Å": {"a": [5.763, 0.0, 0.001], "b": [0.0, 3.3, 0.0], "c": [0.002, 0.0, 8.599]}, "volume_per_atom_Å³": 11.68, "masses_Da": {"In": 114.82, "Ga": 69.72, "Zn": 65.38, "O": 16.0}, "shortest_distance_between_the_supercell's_images_Å": 13.2, "the_struck_atom's_bonds_Å": {"Zn": [1.99], "In": [2.15, 2.17, 2.17]}, "the_struck_atom's_Bader_charge": -1.28, "mean_Bader_charges": {"In": 1.94, "Ga": 1.92, "Zn": 1.32, "O": -1.29}}, "direction": {"name": "about 3° off [0 0 1], 60° from pointing at a bonded neighbour", "unit_vector": [0.05, -0.015, 0.999], "atoms_near_its_line": [{"element": "In", "ahead_Å": 0.91, "aside_Å": 1.95}, {"element": "In", "ahead_Å": 1.03, "aside_Å": 1.91}, {"element": "In", "ahead_Å": 1.08, "aside_Å": 1.88}, {"element": "O", "ahead_Å": 2.05, "aside_Å": 1.99}, {"element": "O", "ahead_Å": 2.1, "aside_Å": 1.93}, {"element": "O", "ahead_Å": 2.11, "aside_Å": 1.85}, {"element": "Ga", "ahead_Å": 4.04, "aside_Å": 1.97}, {"element": "Zn", "ahead_Å": 4.09, "aside_Å": 1.71}, {"element": "O", "ahead_Å": 4.39, "aside_Å": 1.85}, {"element": "O", "ahead_Å": 4.44, "aside_Å": 1.72}]}, "threshold_displacement_energy_in_r²SCAN": {"for_any_lasting_damage": {"eV": 18.0, "between_eV": [17.2, 18.8]}, "for_a_vacancy_and_an_interstitial": {"eV": 18.0, "between_eV": [17.2, 18.8]}, "about": "Each is the middle of the two kicks that it lies between. The second needs an empty site: one that is left over when as many sites as possible are each given an atom of their own, within 0.8 of their shortest bond, or 0.65 for an atom of another element that has a nearer site. The second is usually sought up to three times the first, or 153 eV. The first also counts switched bonds and swapped atoms, if they cost over 0.5 eV. Either counts damage among any of the crystal's elements, and not only the struck one."}, "kicks_tried_in_r²SCAN": [{"kick_eV": 11.9, "outcome": "no damage: the crystal healed", "farthest_move_of_the_struck_atom_Å": 2.56, "most_kinetic_energy_of_another_atom_eV": 0.8, "fs": 116, "steps": 62, "drift_in_energy_as_percent_of_the_kick": -1.6}, {"kick_eV": 14.3, "outcome": "no damage: the crystal healed, after 2 O atoms had changed places", "farthest_move_of_the_struck_atom_Å": 3.96, "most_kinetic_energy_of_another_atom_eV": 1.1, "fs": 920, "steps": 267, "drift_in_energy_as_percent_of_the_kick": -10.1}, {"kick_eV": 17.2, "outcome": "no damage: the crystal healed, after 3 O atoms had changed places", "farthest_move_of_the_struck_atom_Å": 5.25, "most_kinetic_energy_of_another_atom_eV": 1.0, "fs": 730, "steps": 226, "drift_in_energy_as_percent_of_the_kick": -7.6}, {"kick_eV": 18.8, "outcome": "damage (empty sites: 1 O; atoms between sites or sharing one: 1 O)", "farthest_move_of_the_struck_atom_Å": 7.76, "most_kinetic_energy_of_another_atom_eV": 1.1, "stored_energy_eV": 5.55, "fs": 1471, "steps": 430, "drift_in_energy_as_percent_of_the_kick": -12.2}, {"kick_eV": 20.6, "outcome": "damage (empty sites: 1 O; atoms between sites or sharing one: 1 O)", "farthest_move_of_the_struck_atom_Å": 7.84, "most_kinetic_energy_of_another_atom_eV": 1.2, "stored_energy_eV": 5.55, "fs": 1234, "steps": 377, "drift_in_energy_as_percent_of_the_kick": -9.3}], "course_of_the_weakest_damaging_kick_in_r²SCAN": {"kick_eV": 18.8, "columns": ["fs", "the struck atom's distance from its site, Å", "its kinetic energy, eV", "the cell's potential energy, eV"], "rows": [[2.99, 0.44, 17.56, 1.25], [3.74, 0.55, 17.0, 1.81], [6.03, 0.87, 15.09, 3.66], [8.43, 1.19, 13.21, 5.35], [12.79, 1.7, 10.38, 7.26], [18.75, 2.32, 7.97, 8.14], [28.01, 3.17, 5.88, 11.2], [41.99, 4.19, 3.56, 11.41], [62.2, 5.21, 0.73, 11.33], [92.38, 5.58, 0.02, 12.49], [138.56, 5.57, 0.28, 12.18], [208.58, 5.91, 0.0, 12.2], [312.72, 7.25, 0.0, 10.71], [470.21, 7.68, 0.07, 9.51], [702.7, 7.67, 0.0, 7.89], [1051.44, 7.52, 0.0, 6.45]], "highest_potential_energy": {"eV": 13.9, "as_percent_of_the_kick": 74, "fs": 127.5, "the_struck_atom's_distance_from_its_site_Å": 5.42}, "most_kinetic_energy_of_another_atom": {"element": "O", "eV": 1.08, "fs": 141.8}, "closest_approaches_Å": {"Ga–Ga": 2.7, "Ga–In": 3.02, "Ga–O": 1.74, "Ga–Zn": 2.7, "In–In": 3.12, "In–O": 1.81, "In–Zn": 3.0, "O–O": 2.02, "O–Zn": 1.71, "Zn–Zn": 2.94}, "error_of_the_PAW_files_for_two_free_atoms_that_close_as_percent_of_the_kick": {"Ga–O": 0.5, "In–O": 0.2, "O–Zn": 0.3}}, "what_it_leaves_in_r²SCAN": {"kick_eV": 18.8, "the_struck_atom_ends": "between sites, 7.5 Å from its start", "empty_sites": [{"element": "O", "from_the_struck_atom's_site_Å": 0.0}], "atoms_out_of_place": 1, "those_atoms": [{"atom": "the struck O (number 12)", "moved_Å": 7.54, "nearest_site": "Zn", "from_that_site_Å": 2.1, "from_the_nearest_empty_site_or_its_periodic_image_Å": 7.54, "neighbours_Å": [["Ga", 1.9], ["Ga", 1.9], ["Zn", 1.96]]}], "atoms_that_took_a_like_atom's_site": 0, "stored_energy_eV": 5.55, "stored_as_percent_of_the_kick": 30}, "energies_by_method": {"about": "Single points in VASP, without spin, on the r²SCAN structures from the kick of 18.8 eV, each less the perfect cell's energy in the same method. They show how far the methods agree on the energies behind the threshold, and aren't thresholds themselves.", "potential_energy_of_its_highest_frame": {"r²SCAN": {"eV": 13.9}, "PBEsol": {"eV": 12.9, "percent_over_r²SCAN": -7.2}, "RPBE": {"eV": 13.81, "percent_over_r²SCAN": -0.7}, "HSE06": {"eV": 13.97, "percent_over_r²SCAN": 0.5}, "with_other_settings": {"r²SCAN on four k-points": {"eV": 13.9, "percent_over_r²SCAN": 0.0}, "r²SCAN at 900 eV, with the PAW files In_d_GW, Ga_d_GW, Zn_sv_GW, O_h_GW": {"eV": 13.78, "percent_over_r²SCAN": -0.9}}, "the_methods_agree_on_its_sign": true}, "energy_stored_in_the_relaxed_damage": {"r²SCAN": {"eV": 5.55}, "PBEsol": {"eV": 5.13, "percent_over_r²SCAN": -7.5}, "RPBE": {"eV": 5.59, "percent_over_r²SCAN": 0.8}, "HSE06": {"eV": 5.62, "percent_over_r²SCAN": 1.2}, "with_other_settings": {"r²SCAN on four k-points": {"eV": 5.55, "percent_over_r²SCAN": -0.1}, "r²SCAN at 900 eV, with the PAW files In_d_GW, Ga_d_GW, Zn_sv_GW, O_h_GW": {"eV": 5.53, "percent_over_r²SCAN": -0.4}}, "the_methods_agree_on_its_sign": true}, "spin": "In r²SCAN, a start from parallel moments on the atoms around the damage finds no lower state with spin."}, "projectiles_from_r²SCAN's_threshold_for_any_damage": {"about": "The least energy with which each could hand a free atom of this element 18.0 eV, in one head-on collision. These aren't a real ion's thresholds: it loses energy on its way in and pushes on several atoms at once, but in a compound can hand on more by way of another element's atom.", "ions_eV": {"H": 80.7, "He": 28.1, "B": 18.7, "F": 18.1, "Ar": 22.0, "As": 31.0, "Xe": 46.5}, "electron_keV": 118.0}, "structures": {"about": "Lengths are in Å, positions are Cartesian, and atoms are counted from 0.", "primitive_cell": {"symbols": ["In", "In", "Ga", "Ga", "Zn", "Zn", "O", "O", "O", "O", "O", "O", "O", "O"], "cell": [[5.7629, 0.0, 0.0012], [0.0, 3.3002, 0.0], [-2.0026, 0.0, 8.5986]], "positions": [[1.8802, 1.6501, 4.2999], [4.7616, 0.0, 4.3005], [-0.0501, 1.6501, 7.3654], [3.8104, 1.6501, 1.2344], [2.8194, 0.0, 7.2937], [0.9409, 0.0, 1.3061], [1.958, 1.6501, 0.9223], [1.8024, 1.6501, 7.6775], [3.8109, 1.6501, 3.1772], [-0.0506, 1.6501, 5.4226], [4.7297, 0.0, 1.0303], [-0.9694, 0.0, 7.5695], [0.902, 0.0, 3.2909], [2.8583, 0.0, 5.3089]]}, "struck_atom_of_the_primitive_cell": 12, "supercell_in_primitive_vectors": [[-2, -1, -1], [1, -2, -1], [1, -3, 1]], "struck_atom_of_the_supercell": {"number": 12, "starts_at": [-2.859, -9.9, -5.305]}, "supercell_after_the_kick_of_18.8_eV": {"symbols": ["In", "In", "Ga", "Ga", "Zn", "Zn", "O", "O", "O", "O", "O", "O", "O", "O", "In", "In", "Ga", "Ga", "Zn", "Zn", "O", "O", "O", "O", "O", "O", "O", "O", "In", "In", "Ga", "Ga", "Zn", "Zn", "O", "O", "O", "O", "O", "O", "O", "O", "In", "In", "Ga", "Ga", "Zn", "Zn", "O", "O", "O", "O", "O", "O", "O", "O", "In", "In", "Ga", "Ga", "Zn", "Zn", "O", "O", "O", "O", "O", "O", "O", "O", "In", "In", "Ga", "Ga", "Zn", "Zn", "O", "O", "O", "O", "O", "O", "O", "O", "In", "In", "Ga", "Ga", "Zn", "Zn", "O", "O", "O", "O", "O", "O", "O", "O", "In", "In", "Ga", "Ga", "Zn", "Zn", "O", "O", "O", "O", "O", "O", "O", "O", "In", "In", "Ga", "Ga", "Zn", "Zn", "O", "O", "O", "O", "O", "O", "O", "O", "In", "In", "Ga", "Ga", "Zn", "Zn", "O", "O", "O", "O", "O", "O", "O", "O", "In", "In", "Ga", "Ga", "Zn", "Zn", "O", "O", "O", "O", "O", "O", "O", "O", "In", "In", "Ga", "Ga", "Zn", "Zn", "O", "O", "O", "O", "O", "O", "O", "O", "In", "In", "Ga", "Ga", "Zn", "Zn", "O", "O", "O", "O", "O", "O", "O", "O"], "cell": [[-9.5233, -3.3002, -8.601], [7.7656, -6.6004, -8.5974], [3.7603, -9.9006, 8.5998]], "positions": [[-1.83, -8.07, -3.9], [0.99, -9.92, -4.35], [-3.82, -8.23, -1.27], [0.02, -8.25, -7.29], [-0.94, -9.9, -1.3], [-2.83, -9.91, -7.55], [-1.84, -8.28, -7.58], [-1.96, -8.22, -1.55], [0.02, -8.21, -5.36], [-3.91, -8.35, -3.34], [0.93, -9.91, -7.49], [-4.71, -9.9, -1.09], [-2.94, -9.91, 2.24], [-0.96, -9.9, -3.46], [-1.84, -4.9, -4.35], [1.04, -6.58, -4.33], [-3.81, -4.96, -1.22], [0.05, -4.93, -7.38], [-0.92, -6.59, -1.21], [-2.82, -6.61, -7.22], [-1.83, -4.95, -7.63], [-1.96, -4.95, -0.91], [0.09, -4.91, -5.45], [-3.75, -4.97, -3.18], [0.95, -6.61, -7.54], [-4.77, -6.58, -1.22], [-2.81, -6.65, -5.22], [-0.77, -6.39, -3.24], [3.9, -14.91, -4.32], [6.74, -16.51, -4.22], [1.95, -14.84, -1.19], [5.74, -15.02, -7.1], [4.8, -16.51, -1.25], [3.09, -16.49, -7.27], [4.05, -14.66, -7.93], [3.8, -14.85, -0.87], [5.96, -14.69, -5.23], [1.98, -14.85, -3.11], [6.83, -16.5, -7.85], [1.05, -16.52, -1.01], [2.71, -16.51, -5.21], [4.84, -16.52, -3.25], [3.88, -11.57, -4.28], [6.78, -13.14, -4.14], [1.95, -11.54, -1.25], [5.81, -11.62, -7.36], [4.82, -13.18, -1.27], [2.94, -13.2, -7.3], [3.94, -11.57, -7.71], [3.8, -11.51, -0.92], [5.8, -11.57, -5.42], [1.95, -11.57, -3.19], [6.67, -13.34, -7.63], [1.05, -13.19, -0.97], [2.94, -13.25, -5.32], [4.82, -13.19, -3.23], [1.87, -11.54, 4.26], [4.78, -13.2, 4.3], [-0.05, -11.56, 7.41], [3.81, -11.53, 1.22], [2.82, -13.22, 7.26], [0.89, -13.16, 1.31], [1.96, -11.53, 0.93], [1.82, -11.57, 7.71], [3.82, -11.54, 3.16], [0.0, -11.54, 5.49], [4.74, -13.18, 1.01], [-1.0, -13.21, 7.55], [0.9, -13.2, 3.29], [2.87, -13.16, 5.29], [3.88, -8.27, -4.35], [6.74, -9.89, -4.35], [1.98, -8.25, -1.27], [5.84, -8.28, -7.4], [4.83, -9.88, -1.3], [2.93, -9.92, -7.31], [3.96, -8.28, -7.68], [3.84, -8.21, -0.89], [5.81, -8.25, -5.46], [1.98, -8.25, -3.21], [6.73, -9.95, -7.55], [1.06, -9.89, -1.15], [2.91, -9.94, -5.32], [4.86, -9.89, -3.3], [1.8, -8.25, 4.3], [4.74, -9.91, 4.3], [-0.03, -8.25, 7.42], [3.81, -8.24, 1.24], [2.81, -9.92, 7.26], [0.95, -9.88, 1.29], [1.97, -8.24, 0.91], [1.83, -8.27, 7.71], [3.74, -8.25, 3.18], [-0.04, -8.26, 5.5], [4.75, -9.88, 1.07], [-0.98, -9.9, 7.61], [0.83, -9.89, 3.28], [2.82, -9.89, 5.27], [3.89, -4.97, -4.35], [6.78, -6.59, -4.37], [1.97, -4.98, -1.23], [5.87, -4.94, -7.38], [4.81, -6.6, -1.42], [2.95, -6.6, -7.33], [3.99, -4.93, -7.67], [3.83, -5.0, -0.86], [5.8, -4.95, -5.44], [2.01, -4.95, -3.18], [6.76, -6.62, -7.56], [1.06, -6.62, -1.04], [2.92, -6.61, -5.35], [4.87, -6.62, -3.35], [1.82, -4.91, 4.31], [4.54, -6.6, 4.32], [-0.04, -4.91, 7.43], [3.79, -4.94, 1.24], [2.84, -6.6, 7.35], [0.88, -6.64, 1.33], [1.94, -4.98, 0.93], [1.81, -4.94, 7.7], [3.74, -4.94, 3.18], [-0.07, -4.88, 5.47], [4.78, -6.59, 1.24], [-0.95, -6.58, 7.58], [0.87, -6.56, 3.31], [2.72, -6.59, 5.36], [1.88, -1.63, 4.27], [4.74, -3.29, 4.28], [-0.06, -1.67, 7.28], [3.8, -1.59, 1.23], [2.79, -3.28, 7.29], [0.93, -3.32, 1.28], [1.94, -1.67, 0.9], [1.74, -1.65, 7.73], [3.82, -1.64, 3.17], [-0.07, -1.64, 5.38], [4.73, -3.28, 1.08], [-0.97, -3.26, 7.61], [0.88, -3.27, 3.27], [2.83, -3.28, 5.29], [1.9, 1.69, 4.25], [4.8, -0.05, 4.45], [-0.04, 1.65, 7.34], [3.74, 1.82, 1.49], [2.78, -0.01, 7.31], [0.95, -0.02, 1.27], [2.04, 1.46, 0.67], [1.77, 1.64, 7.74], [3.96, 1.48, 3.35], [-0.05, 1.59, 5.44], [4.65, 0.12, 0.97], [-0.98, -0.02, 7.58], [0.93, 0.04, 3.25], [2.81, -0.02, 5.34], [7.65, -11.61, 4.3], [10.48, -13.21, 4.42], [5.72, -11.57, 7.35], [9.61, -11.57, 1.26], [8.59, -13.23, 7.35], [6.71, -13.19, 1.29], [7.74, -11.52, 0.95], [7.57, -11.59, 7.71], [9.56, -11.59, 3.18], [5.74, -11.58, 5.4], [10.59, -13.2, 1.0], [4.8, -13.23, 7.55], [6.67, -13.21, 3.27], [8.59, -13.27, 5.35], [7.7, -8.44, 4.7], [10.57, -9.96, 4.3], [5.71, -8.27, 7.33], [9.54, -8.27, 1.32], [8.58, -9.91, 7.42], [6.71, -9.88, 1.41], [7.69, -8.22, 1.09], [7.56, -8.28, 7.07], [9.56, -8.33, 3.26], [5.62, -8.15, 5.27], [10.49, -9.89, 1.05], [4.78, -9.94, 7.36], [6.7, -9.86, 3.4], [8.73, -10.12, 5.39]]}}, "run_times": ["r²SCAN relaxation of the crystal's own cell in VASP (14 atoms): 1,549 s on 16 vCPUs (Intel Xeon).", "r²SCAN relaxation in VASP (182 atoms): 1,929 s on 32 vCPUs (Intel Xeon).", "a leg of a r²SCAN trajectory in VASP, 34 runs (182 atoms): 788 to 7,541 s each on 32 vCPUs (AMD EPYC, Intel Xeon).", "r²SCAN relaxation after a trajectory, in VASP, 2 runs (182 atoms): 1,250 to 1,627 s each on 32 vCPUs (AMD EPYC).", "single points in VASP (r²SCAN, PBEsol, RPBE), 3 runs (182 atoms): 611 to 1,051 s each on 32 vCPUs (AMD EPYC).", "single point in VASP (r²SCAN), 7 runs (182 atoms): 697 to 3,731 s each on 32 vCPUs (AMD EPYC, Intel Xeon).", "single points in VASP (r²SCAN, HSE06), 3 runs (182 atoms): 6,081 to 8,883 s each on 32 vCPUs (AMD EPYC, Intel Xeon).", "r²SCAN single point in VASP, with Bader's charges by critic2 (182 atoms): 679 s on 32 vCPUs (Intel Xeon)."]}